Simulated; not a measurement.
{"formula": "GaHSe", "space_group": "Cm", "property": "orbital make-up of the electronic states", "method": {"name": "r²SCAN+rVV10, with Löwdin's projections of the states", "program": "our DFT code", "known_error": "In our tests on 61 crystals, our DFT code and VASP agreed within 0.05 eV on a centre and 1 point on a share nine times in ten, but another choice of orbitals often changes a share by 10 to 60% of itself, and typically moves a centre by 0.1 eV, or by 0.3 for an early metal's d and 0.7 for a metal's p."}, "notes": ["Our DFT code projects the states on free atoms' orbitals, made orthogonal by Löwdin's method, and our own script averages over energy, so counts and shares are approximate.", "A shell's centre is the mean energy of the middle 80% of its filled states, over all its element's atoms, and its marks are the means around their 10% and 90% points. Its count includes its share of the bonds, so a formally empty shell has one too.", "Energies are from the valence-band top, and states are counted down to −12 eV, or −17 for Ga 4s, Ga 4p and Se 4p. A shell may have gaps between its marks, so its centre is a mean and needn't be a level. Weight in a distant band can pull a mark far out, and the centre too.", "The shares of the highest filled and the lowest empty state are means over any states that are degenerate with them. Those within 0.3 eV can differ, since a flatter band nearby can outweigh that state.", "The rest of the states lies in shells that aren't named, such as most elements' outer s, or in no orbital, as between the atoms.", "These states are calculated without spin–orbit coupling, which would split Se 4p.", "The remaining notes are on the crystal's structure and ground state.", "The gap in r²SCAN+rVV10 is typically 20 to 30% too narrow, by our tests."], "structure": {"cell": {"a": 6.495, "b": 3.749, "c": 10.462, "beta": 90.42}, "sites": [["Ga", "2a", 0, 0, 0], ["Ga", "2a", 0.0027, 0, 0.2324], ["H", "2a", 0.0464, 0, 0.6291], ["H", "2a", 0.9396, 0, 0.6027], ["Se", "2a", 0.6655, 0, 0.8891], ["Se", "2a", 0.6707, 0, 0.3432]], "relaxed_in": "r²SCAN+rVV10", "starting_structure": "a calculated one from the Open Quantum Materials Database"}, "values": {"filled_shells": {"Ga 4s": {"electrons_per_atom": 1.1, "centre_eV": -6.26, "lower_mark_eV": -11.5, "upper_mark_eV": -2.4}, "Ga 4p": {"electrons_per_atom": 1.8, "centre_eV": null, "lower_mark_eV": null, "upper_mark_eV": -1.1}, "H 1s": {"electrons_per_atom": 1.0, "centre_eV": -5.12, "lower_mark_eV": -5.4, "upper_mark_eV": -4.8}, "Se 4p": {"electrons_per_atom": 4.4, "centre_eV": -2.62, "lower_mark_eV": -5.9, "upper_mark_eV": -0.9}}, "shares_within_0.3_eV_of_the_valence_band_top_percent": {"Se 4p": 71, "Ga 4p": 19, "Ga 4s": 7, "the rest": 4}, "shares_within_0.3_eV_of_the_conduction_band_bottom_percent": {"Ga 4p": 38, "Se 4p": 29, "Ga 4s": 18, "H 1s": 1, "the rest": 15}, "shares_of_the_highest_filled_state_percent": {"Se 4p": 74, "Ga 4p": 15, "Ga 4s": 6, "the rest": 4}, "shares_of_the_lowest_empty_state_percent": {"Ga 4p": 31, "Se 4p": 27, "Ga 4s": 23, "H 1s": 2, "the rest": 16}}, "ground_state": {"method": "r²SCAN+rVV10", "program": "our DFT code", "energy_above_hull_meV_per_atom": 13, "magnetic_order": "none"}, "notes_on_the_results": {"notes": ["Part of Ga 4p lies far down, among the s bands, which pull its lower mark down to −13.0 eV, and can pull its centre too, which comes out at −4.35 eV, so neither is given as a value.", "The remaining notes are on the crystal's structure and ground state.", "The crystal's relaxation began in space group P1 with 6 atoms in the primitive cell, and ended within 0.03 Å of the higher symmetry of space group Cm."]}, "run_times": {"this_property": ["Our DFT code, r²SCAN+rVV10 single point with density of states (6 atoms, 192 k-points, 1,734-point k-mesh for the density of states): 22 s on 16 vCPUs (AMD EPYC)."]}}